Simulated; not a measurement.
{"formula": "Li2OsO4", "space_group": "P-1", "property": "electric field gradients and quadrupole couplings", "method": {"name": "r²SCAN", "program": "dft", "known_error": "These runs use the DFT code's usual PAW data, as the ground state did."}, "notes": ["The gradients are for atoms at rest. Vzz is the tensor's principal value of largest size. A coupling is the size of eQVzz/h, for the isotope's tabulated quadrupole moment Q (Stone, IAEA, INDC(NDS)-0833, 2021). A site's number counts its element's sites in the structure's order.", "Spin–orbit coupling is left out, which can move the gradients at and beside Os. In our tests it moved some heavy elements' by next to nothing, and Bi's in Bi₂Se₃ by over half.", "We haven't compared a gradient at Os with measurement, so the known error doesn't cover it.", "The gradients are those of the magnetic state, whose order, uneven filling of the orbitals or slight distortion can give a site a gradient or an asymmetry that the structure's symmetry forbids. Where it makes a site's atoms differ, the largest is given. An NQR line leaves out the hyperfine field of that order, which would split it.", "The gradient at Os depends on how its open d shell is filled, which spin–orbit coupling, left out here, can change. In our tests on four salts of Fe with nearly degenerate d orbitals, the splittings were mostly 1.6 to 3 times too large.", "The remaining notes are on the crystal's structure and ground state.", "The magnetic orders were compared without spin–orbit coupling, which is strong on Os, and can change which is lowest.", "r²SCAN can choose the wrong magnetic order, or give one to a crystal that really has none."], "caution": "Some of these results are doubtful; see the notes after them.", "values": {"sites": {"Li1": {"Vzz_1e21_V_per_m2": -0.083, "asymmetry": 0.89, "isotope": "7Li", "quadrupole_coupling_size_MHz": 0.081, "highest_NQR_line_MHz": 0.045}, "Li2": {"Vzz_1e21_V_per_m2": 0.118, "asymmetry": 0.67, "isotope": "7Li", "quadrupole_coupling_size_MHz": 0.114, "highest_NQR_line_MHz": 0.061}, "Os": {"Vzz_1e21_V_per_m2": 22.6, "asymmetry": 0.78, "Vzz_axis": "at 75° to its shortest bond (to O)", "isotope": "189Os", "quadrupole_coupling_size_MHz": 469, "highest_NQR_line_MHz": 257}, "O1": {"Vzz_1e21_V_per_m2": 6.25, "asymmetry": 0.95, "isotope": "17O", "quadrupole_coupling_size_MHz": 3.87, "highest_NQR_line_MHz": 1.03}, "O2": {"Vzz_1e21_V_per_m2": 7.82, "asymmetry": 0.53, "isotope": "17O", "quadrupole_coupling_size_MHz": 4.84, "highest_NQR_line_MHz": 1.38}, "O3": {"Vzz_1e21_V_per_m2": -5.15, "asymmetry": 0.97, "isotope": "17O", "quadrupole_coupling_size_MHz": 3.19, "highest_NQR_line_MHz": 0.848}, "O4": {"Vzz_1e21_V_per_m2": 5.96, "asymmetry": 0.87, "isotope": "17O", "quadrupole_coupling_size_MHz": 3.69, "highest_NQR_line_MHz": 0.997}}}, "structure": {"cell": {"a": 5.203, "b": 5.383, "c": 5.765, "alpha": 114.76, "beta": 90.44, "gamma": 92.41}, "sites": [["Li", "2i", 0.1969, 0.0898, 0.1764], ["Li", "2i", 0.2878, 0.8381, 0.5069], ["Os", "2i", 0.2452, 0.4749, 0.8401], ["O", "2i", 0.0814, 0.7173, 0.1987], ["O", "2i", 0.1525, 0.7626, 0.7802], ["O", "2i", 0.3448, 0.2238, 0.5341], ["O", "2i", 0.4053, 0.3257, 0.0492]], "relaxed_in": "r²SCAN", "starting_structure": "a calculated one, made by putting other elements into a structure from the Materials Project or the Crystallography Open Database and relaxing it with the learned potential PET-OMat"}, "ground_state": {"method": "r²SCAN", "program": "dft", "energy_above_hull_meV_per_atom": 8, "magnetic_order": "antiferromagnetic"}, "notes_on_the_results": {"notes": ["By Löwdin's projections in the DFT code, Os's d orbitals hold 5.61 electrons, and dxy + dx²−y² − (dxz + dyz)/2 − dz² is +0.15, with z along the axis of Vzz. These counts move charge from anions to cations, so they compare only between sites with like neighbours, and to about 0.03 electron. A positive imbalance makes Vzz more positive, but uneven p orbitals, which aren't counted, often outweigh it.", "Where the asymmetry is near 1, Vzz's sign and axis say little.", "The remaining notes are on the crystal's structure and ground state.", "The crystal's relaxation began in space group C2/c with 14 atoms in the primitive cell, and didn't keep that symmetry.", "Without a U, the gap in r²SCAN of a compound with moments on an open d shell can be several times too narrow."]}, "run_times": {"this_property": ["r²SCAN single point with electric field gradients (28 atoms, 144 k-points, spin-polarised): 16 s on 16 vCPUs (AMD EPYC).", "r²SCAN single point (28 atoms, 144 k-points, spin-polarised): 63 s on 16 vCPUs (Intel Xeon).", "Together these used 21 vCPU-minutes."]}}